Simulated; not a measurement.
{"film": "amorphous In–Ga–Zn oxide (In:Ga:Zn = 1:1:2)", "defect": "one added H", "method": "Plane-wave PAW DFT in VASP 6.6.1, with the potentials In_d, Ga_d_GW, Zn, O and H, at 450 eV, in a periodic amorphous cell of about 72 metal atoms, made self-consistent at the one k-point (¼, ¼, ¼). Each run begins with a rough one in PBEsol, which in a charged cell gives a BRMIX warning, as it starts from neutral atoms. Every run is a single point at a structure that r²SCAN relaxed in our DFT code, in a cell that a learned potential had quenched. A defect's structure is a minimum from a search about one site. It needn't be the lowest there, nor its charge the stable one. The cell has one defect for about 100 O, and a uniform background cancels any charge. Its O are matched to the perfect film's by the least movement, which also names any vacant site, and a distance from the defect is from the nearest of that site and its H. The O K edge is the absorption of X-rays by one O's 1s electron, in the dipole approximation, as the mean of three polarisations. The cell is made self-consistent, without spin, with a whole 1s electron or half of one taken from that O and from the cell, in the meta-GGA r²SCAN or LAK. With that density held, the empty levels are found at four special k-points. A line's energy is its level, plus the cost in total energy of the whole hole in the same functional, plus one constant for each method, which puts crystalline ZnO's highest peak at 537.6 eV, the median of seven published spectra, which span 1.1 eV. Lines are Gaussians, 1 eV wide at half height, and there are no vibrations or excitations of a second electron. Everything is for 528 to 548 eV. The edge is where the cross-section first reaches 0.25 Mb, the mean energy is weighted by it, and a peak is a maximum that stands out by 3% of the highest. An initial-state shift is the depth of r²SCAN's 1s level with no hole, less the mean in the perfect cell. For that, the levels of the half of the atoms that lie furthest from the defect are aligned with the perfect cell's. The O is the hydroxyl's, or at a vacancy the one within 4 Å whose level the vacancy changes most, up or down. It's compared with the O at the same site of the perfect film. A film's spectrum would be the mean over all its O. The initial-state shifts aren't corrected for the charged defect's periodic images or background. In, Ga and Zn count as bonded to O within 2.65, 2.35 and 2.5 Å, and to H within 2.45, 2.2 and 2.25, and H to O within 1.3.", "film's_making": "The film is modelled by 8 cubic, periodic and stoichiometric cells of 162 atoms, with no surface and no hydrogen of their own. A learned potential cooled each from a melt, at 30 K/ps from 1,900 to 700 K, at no pressure. Most compositions were cooled more slowly, but those like this one then tend to crystallise. r²SCAN relaxed the cells to zero pressure, though a cube keeps a shear stress of about 1 GPa, and aged them: it put a vacancy (neutral, and +2) or a proton at each O, or a hydride beside each metal atom, relaxed, undid that and relaxed again, and kept any form that was over 0.04 eV lower with no O–O or metal–metal bond. A wider search can still find lower ones. A sputtered or ALD film isn't made so, and its structure may differ.", "known_errors": "At three sites in r²SCAN with a whole hole, a 3×3×3 mesh in place of the four k-points changed the cross-section by 1% on average, and moved the edge and peaks by at most 0.1 eV, though a faint peak can come or go. No larger cell was tried, and no second code has repeated a spectrum.", "lab_check": "Six measured peaks of crystalline β-Ga₂O₃, In₂O₃ and Mg(OH)₂ were compared with our nearest ones. On the scale that we had fixed beforehand, from the highest peaks of ZnO and MgO, r²SCAN's with a whole hole were 1.0 eV off on average, or 30% of the peaks' spacing, which misses our bar of 15%. That matched different peaks of MgO, so after seeing the spectra we set the scale here on ZnO alone. On it the miss is 0.5 eV (15%) with a whole hole in either functional, which is no fresh test. Half a hole does as well on the oxides, but gives no separate first peak in the hydroxide. The heights weren't checked, and we found no measured spectrum of a film like these or of a defect.", "series": "O K edges: added H atoms in amorphous In–Ga–Zn oxide (In:Ga:Zn = 1:1:2)", "cell": {"name": "cell 8, site 79", "atoms_with_no_defect": "In18 Ga18 Zn36 O90", "side_Å": 12.73, "film's_density_g/cm³": 5.67}, "charge": "+1", "hydrogen_is": "a hydroxyl", "atoms_within_4_Å_of_the_defect_or_described_below,_by_their_numbers_in_this_cell,_xyz_in_Å": "H 162: 0.00 0.00 0.00; O 96: -0.96 0.19 0.06; O 92: 1.89 0.57 -0.30; Ga 22: -1.30 1.00 1.94; O 79: 1.46 -1.92 0.99; In 7: -2.07 -1.61 -0.05; In 5: 1.10 2.44 -0.20; O 143: 0.08 2.22 1.73; O 89: -1.12 -0.86 2.48; Ga 31: 2.73 -0.56 0.87; Zn 64: 2.11 -0.23 -2.10; O 159: 0.58 0.50 -2.94; Zn 54: -1.18 -0.12 -2.90; Ga 20: 1.02 -3.03 -0.46; O 85: -0.83 -3.21 -0.72; Zn 68: 0.44 -2.15 2.69; O 109: -0.61 3.31 -0.92; O 142: -2.71 -1.07 -1.96; O 132: 2.18 -2.19 -1.72; O 110: -2.90 1.81 1.31; Zn 55: -2.32 2.84 -0.32", "O": "atom 96", "is": "a hydroxyl's O", "neighbours_(and_how_many_O_each_metal_has)": "Ga at 2.07 Å (5 O), In at 2.12 Å (4 O); H at 0.979 Å", "from_the_defect_Å": 0.98, "in_the_perfect_film": "Ga at 1.96 Å (5 O), Zn at 2.00 Å (4 O), In at 2.06 Å (4 O)", "moved_from_there_Å": 0.3, "initial-state_shift_in_r²SCAN_eV": 0.81, "of_which_the_change_from_the_perfect_film_eV": 1.07, "absorption_in_the_perfect_film": {"cross-section_in_Mb_at_every_0.5_eV_from_528_eV": {"r²SCAN, whole hole": "0.00 0.00 0.00 0.01 0.05 0.18 0.30 0.37 0.47 0.61 0.67 0.72 0.82 0.82 0.72 0.60 0.56 0.55 0.53 0.56 0.62 0.71 0.87 0.90 0.77 0.61 0.52 0.45 0.35 0.29 0.28 0.32 0.39 0.40 0.39 0.42 0.44 0.44 0.44 0.41 0.38", "r²SCAN, half a hole": "0.00 0.00 0.00 0.02 0.08 0.21 0.34 0.45 0.58 0.65 0.65 0.74 0.87 0.91 0.81 0.70 0.65 0.60 0.60 0.64 0.71 0.83 0.98 1.06 0.96 0.83 0.74 0.56 0.42 0.35 0.37 0.44 0.46 0.44 0.46 0.48 0.50 0.50 0.48 0.45 0.44", "LAK, whole hole": "0.00 0.00 0.00 0.01 0.08 0.21 0.30 0.37 0.49 0.63 0.66 0.69 0.79 0.79 0.69 0.58 0.55 0.54 0.52 0.54 0.60 0.69 0.83 0.84 0.71 0.58 0.51 0.43 0.34 0.28 0.28 0.32 0.38 0.40 0.39 0.42 0.44 0.43 0.43 0.41 0.38"}, "peaks_in_eV_(and_Mb)": {"r²SCAN, whole hole": "534.2 (0.83), 539.3 (0.91), 546.5 (0.44)", "r²SCAN, half a hole": "534.3 (0.91), 539.5 (1.06), 546.4 (0.50)", "LAK, whole hole": "534.2 (0.81), 539.2 (0.86), 546.0 (0.44)"}, "edge_eV": {"r²SCAN, whole hole": 530.78, "r²SCAN, half a hole": 530.66, "LAK, whole hole": 530.71}, "mean_energy_eV": {"r²SCAN, whole hole": 538.59, "r²SCAN, half a hole": 538.69, "LAK, whole hole": 538.55}}, "absorption_with_the_defect": {"cross-section_in_Mb_at_every_0.5_eV_from_528_eV": {"r²SCAN, whole hole": "0.00 0.00 0.00 0.00 0.00 0.00 0.00 0.02 0.12 0.23 0.29 0.39 0.53 0.63 0.67 0.81 1.08 1.32 1.30 1.12 0.88 0.66 0.62 0.71 0.80 0.86 0.81 0.64 0.47 0.38 0.36 0.31 0.29 0.31 0.32 0.32 0.32 0.34 0.38 0.41 0.42", "r²SCAN, half a hole": "0.00 0.00 0.00 0.00 0.00 0.00 0.01 0.04 0.13 0.25 0.34 0.42 0.48 0.49 0.51 0.60 0.75 0.82 0.84 0.98 1.06 0.98 0.96 1.01 1.06 1.15 1.20 1.01 0.74 0.59 0.46 0.37 0.37 0.39 0.39 0.38 0.38 0.41 0.43 0.44 0.46", "LAK, whole hole": "0.00 0.00 0.00 0.00 0.00 0.00 0.00 0.02 0.12 0.22 0.27 0.37 0.54 0.65 0.70 0.84 1.10 1.34 1.31 1.06 0.84 0.63 0.57 0.66 0.74 0.80 0.79 0.66 0.50 0.38 0.35 0.32 0.29 0.30 0.32 0.32 0.32 0.34 0.37 0.40 0.41"}, "peaks_in_eV_(and_Mb)": {"r²SCAN, whole hole": "536.7 (1.35), 540.6 (0.86)", "r²SCAN, half a hole": "537.9 (1.06), 540.9 (1.20)", "LAK, whole hole": "536.7 (1.38), 540.7 (0.81)"}, "edge_eV": {"r²SCAN, whole hole": 532.66, "r²SCAN, half a hole": 532.51, "LAK, whole hole": 532.83}, "mean_energy_eV": {"r²SCAN, whole hole": 539.12, "r²SCAN, half a hole": 539.72, "LAK, whole hole": 539.11}}, "change_from_the_perfect_film_eV": {"edge": {"r²SCAN, whole hole": 1.88, "r²SCAN, half a hole": 1.86, "LAK, whole hole": 2.12}, "mean energy": {"r²SCAN, whole hole": 0.54, "r²SCAN, half a hole": 1.03, "LAK, whole hole": 0.56}}, "run_times": ["r²SCAN ground state, with core levels and field gradients, in VASP, 2 runs (162 to 163 atoms): 677 to 724 s each on 16 vCPUs (AMD EPYC).", "r²SCAN single point with a core hole, and its absorption at that density, in VASP, 2 runs (162 to 163 atoms): 2,968 to 3,245 s each on 16 vCPUs (AMD EPYC).", "r²SCAN single point with half a core hole, and its absorption at that density, in VASP, 2 runs (162 to 163 atoms): 1,984 to 2,247 s each on 16 vCPUs (AMD EPYC, Intel Xeon).", "LAK single point with a core hole, and its absorption at that density, in VASP, 2 runs (162 to 163 atoms): 1,642 to 2,169 s each on 16 vCPUs (AMD EPYC).", "LAK ground state, with core levels and field gradients, in VASP, 2 runs (162 to 163 atoms): 1,053 to 1,160 s each on 16 vCPUs (AMD EPYC, Intel Xeon)."]}